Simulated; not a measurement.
{"formula": "K2HoScS4", "space_group": "P2/m", "property": "effective masses", "method": {"name": "r²SCAN without spin–orbit coupling or phonons, as the bare bands' conductivity masses, averaged over each edge's carriers at 300 K", "program": "Our DFT code and BoltzTraP2 26.3.1", "known_error": "We have no test with 4f electrons in the core, and in our tests against HSE06 with spin–orbit coupling, r²SCAN's mean masses were 8% off for the electrons of 12 semiconductors and 13% off for the holes of nine, which were mostly too light."}, "notes": ["A carrier's mass is the harmonic mean over directions.", "The distance to the next band is the least at one k-point, among the states within 0.1 eV of the edge.", "Real 4f levels, which are left out, can lie within the gap, and then take the place of a band edge.", "Coordinates of k are in the reciprocal axes of the conventional cell.", "The remaining notes are on the crystal's structure and ground state.", "Ho is calculated as trivalent, with its 4f electrons held in the core, so their moment and levels are left out. Its PAW file is pslibrary's, regenerated with an added f projector that was set by agreement with VASP.", "The gap in r²SCAN is usually too narrow, but the 4f levels that are left out, above all Pr's and Tb's, can really lie inside a wide gap, and make the real one narrower still."], "structure": {"cell": {"a": 6.794, "b": 3.925, "c": 7.631, "beta": 107.26}, "sites": [["K", "1a", 0, 0, 0], ["K", "1e", 0.5, 0.5, 0], ["Ho", "1f", 0, 0.5, 0.5], ["Sc", "1g", 0.5, 0, 0.5], ["S", "2m", 0.2431, 0, 0.6995], ["S", "2n", 0.2777, 0.5, 0.305]], "relaxed_in": "r²SCAN", "starting_structure": "a calculated one from the Alexandria database"}, "values": {"electron_mass_mₑ": 0.78, "electron_masses_by_direction_mₑ": {"along b": 0.6, "at 2° from a": 0.78, "at 2° from the normal to the ab plane": 1.1}, "electron_density_of_states_mass_mₑ": 1.3, "effective_density_of_conduction_states_at_300_K_per_cm3": 3.6e+19, "conduction_bottom_at": "zone-boundary point k = (0.5, 0.5, −0.5)", "distance_to_the_next_conduction_band_eV": 0.05, "hole_mass_mₑ": 0.82, "hole_masses_by_direction_mₑ": {"along a": 0.57, "along b": 0.6, "normal to the ab plane": 4.4}, "hole_density_of_states_mass_mₑ": 1.5, "effective_density_of_valence_states_at_300_K_per_cm3": 4.5e+19, "valence_top_at": "Γ", "distance_to_the_next_valence_band_eV": 0.01}, "ground_state": {"method": "r²SCAN", "program": "our DFT code", "energy_above_hull_meV_per_atom": 9, "magnetic_order_without_4f_moments": "none"}, "notes_on_the_results": {"notes": ["The conduction band comes within 0.02 eV of its bottom at Γ too."]}, "run_times": {"this_property": ["Our DFT code, r²SCAN single point with band energies (8 atoms, 50 k-points, bands at 80 k-points): 17 s on 4 vCPUs (Intel Xeon).", "Our DFT code, r²SCAN single point with band energies, 4 runs (8 atoms, 50 k-points): from 4 s (bands at 293 k-points) to 9 s (bands at 320 k-points) on 16 vCPUs, summing to 30 s.", "BoltzTraP2, band interpolation and Boltzmann transport (8 atoms, 5 bands, 605 irreducible k-points): 10 s on 4 vCPUs (AMD EPYC).", "Together these used 9.8 vCPU-minutes."]}}